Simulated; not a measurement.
{"formula": "Pd5ZnS", "space_group": "P4/mmm", "property": "optical response and colour of a metal", "method": {"name": "r²SCAN", "program": "dft", "known_error": "In our tests on 21 metals, its reflectance near 633 nm missed the measured one by 4 percentage points in the median, but by 19 to 28 in copper, TiN and AuAl₂, and in an earlier test by 38 in VN."}, "notes": ["The spectrum is that of independent particles, without local fields or spin–orbit coupling. The free electrons' damping isn't calculated, but taken as 0.1 eV. The transitions between bands are smeared by 0.1 eV, and their lifetimes, which would smooth peaks and dips, are left out.", "A reflectance is a flat surface's at normal incidence, and the colour is that of its mirror reflection in daylight. They and ε are means over polarisations. The film is free-standing and has that mean ε, and the sunlight is AM1.5G. The sphere is far smaller than the wavelength, and a value for a range is a mean over photon energy.", "The lowest plasmon is taken as the first energy at which ε₁ rises through zero with an ε₂ under 2, or under 5 if that zero is sharp."], "values": {"unscreened_plasma_energy_of_free_electrons_eV": 2.87, "least_unscreened_plasma_energy_over_polarisations_eV": 2.67, "polarisation_of_plasmon_and_onset": "along c", "lowest_plasmon_eV": null, "interband_onset_eV": null, "reflectance_percent": {"450 nm": 55, "550 nm": 59, "633 nm": 64, "650 nm": 66}, "permittivity_at_633_nm": {"ε1": -9.3, "ε2": 22}, "interband_ε2": {"0.5 eV": 20, "0.75 eV": 34, "1 eV": 63, "1.25 eV": 54, "1.5 eV": 45, "2 eV": 21, "3 eV": 13, "5 eV": 4.8}, "plasmonic_quality_−ε1/ε2_at_633_nm": 0.42, "colour_CIELAB": {"L*": 82, "a*": 1, "b*": 4, "C*": 4}, "sunlight_absorbed_by_an_opaque_piece_percent": 37, "daylight_through_a_10_nm_film_percent": 22, "width_of_hyperbolic_range_eV": 0.0, "absorption_of_a_small_sphere_in_water_um2_per_um3": {"400 to 700 nm": 16, "700 to 1350 nm": 2.9}, "mean_interband_ε2_from_800_to_2500_nm": 46}, "structure": {"cell": {"a": 3.913, "c": 6.812}, "sites": [["Pd", "1a", 0, 0, 0], ["Pd", "4i", 0, 0.5, 0.2846], ["Zn", "1c", 0.5, 0.5, 0], ["S", "1b", 0, 0, 0.5]], "relaxed_in": "r²SCAN", "starting_structure": "a calculated one, made by putting other elements into a structure from the Materials Project or the Crystallography Open Database and relaxing it with the learned potential PET-OMat"}, "ground_state": {"method": "r²SCAN", "program": "dft", "energy_above_hull_meV_per_atom": 5, "magnetic_order": "none"}, "notes_on_the_results": {"notes": ["The free electrons' plasma energy is 2.87 eV (2.7 across c and 3.2 along c). The plasmon is given for light polarised along c, where the crystal conducts best. That polarisation's ε₁ first rises through zero at 0.41 eV, but with an ε₂ of 23 that is too damped to count as a plasmon. That polarisation has no plasmon up to 24 eV.", "Up to 8 eV, the mean ε₂ of the transitions between bands has a local peak of 71 at 1.1 eV. For light polarised along c, the ε₂ of the transitions between bands is already over 1 at 0.3 eV, the lowest energy that is looked at, so no onset is given.", "At 633 nm, depending on the polarisation, it reflects 67% across c and 59% along c, a contrast of 8 points.", "The absorption of a small sphere of it in water has no strong, clear peak between 0.5 and 5 eV, but rises to 76 μm² per μm³ by 5 eV. The sphere's plasmon needs ε₁ near −3.5 and a small ε₂.", "From 5.61 eV to 5.90 eV, ε₁ is negative for one polarisation and positive for another, and that is the widest of several such stretches. But to count as hyperbolic it has to be larger in size than ε₂ in both, and no such range is 0.05 eV wide. Within that stretch it comes nearest at 5.68 eV, where ε is 0.23 + 4.0i across c and −0.29 + 4.9i along c."]}, "run_times": {"this_property": ["r²SCAN single point with independent-particle optics (7 atoms, 576 k-points, 113 bands, k·p interpolation between the k-points): 90 s on 4 vCPUs (AMD EPYC)."]}}